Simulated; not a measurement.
{"formula": "InGa2NpI6", "space_group": "R3", "property": "orbital make-up of the electronic states", "method": {"name": "r²SCAN+U (U = 1 eV on Np), with Löwdin's projections of the states", "program": "dft", "known_error": "We haven't tested it with a U on an f shell, and without a U another choice of orbitals often changes a share by 10 to 60% of itself, and typically moves a centre by 0.1 eV, or by 0.3 for an early metal's d and 0.7 for a metal's p."}, "notes": ["The DFT code projects the states on free atoms' orbitals, made orthogonal by Löwdin's method, and our own script averages over energy, so counts and shares are approximate.", "A shell's centre is the mean energy of the middle 80% of its filled states, over all its element's atoms, and its marks are the means around their 10% and 90% points. Its count includes its share of the bonds, so a formally empty shell has one too.", "Energies are from the valence-band top, and states are counted down to −12 eV, or −17 for In 5s, In 5p, Ga 4s, Ga 4p, Np 6d and I 5p. A shell may have gaps between its marks, so its centre is a mean and needn't be a level. Weight in a distant band can pull a mark far out, and the centre too.", "The U lowers the filled states of the shell that it acts on and raises the empty ones, so these figures depend on its size.", "In reality the 5f states of Np are much changed by spin–orbit coupling and by correlation, which are left out, so their figures are only a rough guide.", "The shares of the highest filled and the lowest empty state are means over any states that are degenerate with them. Those within 0.3 eV can differ, since a flatter band nearby can outweigh that state.", "The rest of the states lies in shells that aren't named, such as most elements' outer s, or in no orbital, as between the atoms. Most metals' empty p shells aren't projected on, so their neighbours' counts and shares take in part of that weight.", "The d shell of Np is wide enough to take in part of the neighbours' states, so its weight in the filled states can be too high.", "These states are calculated without spin–orbit coupling, which would split I 5p and In 5p.", "The remaining notes are on the crystal's structure and ground state.", "The ground state's moments on neptunium are the spins alone, without the orbital moments that spin–orbit coupling brings. The real moments on neptunium, and their order, may be quite different, or they may vanish.", "r²SCAN+U can choose the wrong magnetic order, or give one to a crystal that really has none."], "caution": "The crystal's structure or ground state is in some doubt; see the notes after the results.", "structure": {"cell": {"a": 8.192, "c": 22.7}, "sites": [["In", "3a", 0, 0, 0], ["Ga", "3a", 0, 0, 0.1858], ["Ga", "3a", 0, 0, 0.6922], ["Np", "3a", 0, 0, 0.5077], ["I", "9b", 0.0209, 0.339, 0.1002], ["I", "9b", 0.0496, 0.6949, 0.2628]], "relaxed_in": "r²SCAN+U (U = 1 eV on Np)", "starting_structure": "a calculated one from the Alexandria database"}, "values": {"filled_shells": {"In 5s": {"electrons_per_atom": 2.0, "centre_eV": -3.11, "lower_mark_eV": -4.7, "upper_mark_eV": -0.6}, "In 5p": {"electrons_per_atom": 0.9, "centre_eV": null, "lower_mark_eV": null, "upper_mark_eV": -1.7}, "Ga 4s": {"electrons_per_atom": 2.0, "centre_eV": -3.79, "lower_mark_eV": -5.4, "upper_mark_eV": -0.6}, "Ga 4p": {"electrons_per_atom": 1.0, "centre_eV": null, "lower_mark_eV": null, "upper_mark_eV": -1.7}, "Np 6d": {"electrons_per_atom": 1.8, "centre_eV": null, "lower_mark_eV": null, "upper_mark_eV": -1.3}, "Np 5f": {"electrons_per_atom": 4.2, "centre_eV": -1.14, "lower_mark_eV": -2.1, "upper_mark_eV": -0.7}, "I 5p": {"electrons_per_atom": 5.2, "centre_eV": -2.32, "lower_mark_eV": -3.8, "upper_mark_eV": -1.1}}, "shares_within_0.3_eV_of_the_valence_band_top_percent": {"I 5p": 52, "Ga 4s": 23, "In 5s": 10, "Np 5f": 8, "Np 6d": 3, "Ga 4p": 2, "In 5p": 1, "the rest": 2}, "shares_within_0.3_eV_of_the_conduction_band_bottom_percent": {"Np 5f": 94, "I 5p": 2, "Ga 4p": 1, "In 5p": 1, "Np 6d": 1, "the rest": 1}, "shares_of_the_highest_filled_state_percent": {"I 5p": 54, "In 5s": 20, "Np 5f": 12, "Ga 4s": 10, "Ga 4p": 3, "the rest": 2}, "shares_of_the_lowest_empty_state_percent": {"Np 5f": 90, "Np 6d": 3, "Ga 4p": 2, "I 5p": 2, "In 5p": 1, "the rest": 2}, "other_spins_edge_below_the_valence_band_top_eV": 0.11, "other_spins_edge_above_the_conduction_band_bottom_eV": 0.6, "top_and_bottom_have_opposite_spins": false}, "ground_state": {"method": "r²SCAN+U", "program": "dft", "energy_above_hull_meV_per_atom": 85, "magnetic_order": "ferromagnetic", "kind_of_order_is_decided_in_this_method": false}, "notes_on_the_results": {"notes": ["Part of In 5p lies far down, among the s bands, which pull its lower mark down to −12.5 eV, and can pull its centre too, which comes out at −4.04 eV, so neither is given as a value.", "Part of Ga 4p lies far down, among the s bands, which pull its lower mark down to −12.5 eV, and can pull its centre too, which comes out at −3.91 eV, so neither is given as a value.", "Part of Np 6d lies far down, among the s bands, which pull its lower mark down to −12.2 eV, and can pull its centre too, which comes out at −3.70 eV, so neither is given as a value.", "The remaining notes are on the crystal's structure and ground state.", "The magnetic order is undecided, since the lowest states are too close to rank with confidence. The spins lie 8.2 Å or more apart and hardly couple, so they would be paramagnetic at all but the lowest temperatures.", "The gap depends on the order: in r²SCAN+U and on the same k-points, another state, with opposed spins and no net moment, has a gap that is 0.09 eV wider.", "The electrons with a U may settle in several states, and this is the lowest that a search found in this cell."]}, "run_times": {"this_property": ["r²SCAN+U single point with density of states (10 atoms, 4×4×4 k-mesh, 8×8×8 k-mesh for the density of states, spin-polarised): 4.4 min on 16 vCPUs (Intel Xeon)."]}}